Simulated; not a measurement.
{"formula": "EuO", "space_group": "Fm-3m", "property": "relaxed structure and ground state", "method": {"name": "vdW-DF-cx", "program": "VASP 6.6.1", "in_general": "The crystal is relaxed with density functional theory in VASP, a plane-wave PAW code, using vdW-DF-cx, a nonlocal van der Waals functional, with spin. DFT starts from a learned potential's guess (PET-MAD or PET-OMat) where that lies near the starting structure, and from the starting structure too where the guess goes far. A few collinear magnetic orders are tried wherever a moment survives, and the relaxation keeps the starting symmetry unless such an order lowers it. All this is at 0 K, for perfectly ordered crystals, without zero-point energy, spin–orbit coupling or a Hubbard U. VASP gives the energies, forces and stresses, and our own optimiser moves the atoms and the cell, with the stress corrected for the finite cutoff.", "caveats": ["The ground state's runs didn't search the filling of the open d or f shell, so a state of lower energy, perhaps with a gap, may have been missed."]}, "caution": "Some of these results are doubtful; see the notes after them.", "values": {"volume_Å3_per_atom": 15.48, "density_g_per_cm3": 9.01, "formation_energy_eV_per_atom": -3.001, "band_gap_eV": 0.0, "magnetic_order": "ferromagnetic", "net_spin_moment_μB_per_formula_unit": 6.91, "largest_atomic_spin_moment_μB": 6.53}, "structure": {"cell": {"a": 4.985}, "sites": [["Eu", "4a", 0, 0, 0], ["O", "4b", 0.5, 0.5, 0.5]], "relaxed_in": "vdW-DF-cx", "starting_structure": "a measured one from the Crystallography Open Database", "before_relaxation": {"space_group": "Fm-3m", "cell": {"a": 5.144}, "sites": [["Eu", "4a", 0, 0, 0], ["O", "4b", 0.5, 0.5, 0.5]]}}, "measured": ["Measured at an unlisted temperature: a = 5.144 Å (Wyckoff, Crystal Structures, volume 1, 1963; COD 9008633). The relaxed volume is 9.0% smaller."], "notes_on_the_results": {"notes": ["Relaxed EuO: space group Fm-3m, 2 atoms in the primitive cell, 15.48 Å³ per atom, 9.01 g/cm³", "Neighbours: Eu has 6 O at 2.49 Å [EuO₆ octahedron]. O has 6 Eu at 2.49 Å. The shortest Eu–Eu distance is 3.52 Å.", "Formation energy: −3.001 eV per atom, from bcc Eu (space group Im-3m, antiferromagnetic in vdW-DF-cx) and O₂ molecules.", "Magnetism: ferromagnetic, with a net moment of 6.91 μB per formula unit (μ₀M = 2.602 T). The pairs that O bridges at over 140° are Eu–O–Eu at 4.98 Å (180°). The moments within atomic spheres, whose radii are about 0.4 of each atom's shortest bond and so grow with it, are Eu 6.53, O −0.08 μB.", "This is the lowest state found from five collinear starts. On the structure relaxed from parallel spins, rougher runs with fewer k-points give the states these energies in meV per Eu, by the share of Eu–Eu pairs that are opposed: parallel, 0; 1/3 at 3.52 Å and 1/3 at 4.98 Å, +11.9; 2/3 at 3.52 Å and none at 4.98 Å, +28; half at 3.52 Å and all at 4.98 Å, +42. With each relaxed and with the full k-points, the best other state of short period lies 29 meV per Eu higher. An order that turns over less often, as with two layers up and two down, or unevenly, as with one spin in four, lies closer to parallel spins, at +12.5 meV per Eu with the full k-points, but isn't counted as the best other state. The list leaves out further states, from +43 up.", "Band gap (vdW-DF-cx): none, as the valence and conduction bands overlap, by at least 0.66 eV. The density of states at the Fermi level, averaged over about 0.1 eV, is 0.71 per eV per atom. Its spin polarisation is 82%, in favour of the majority spin. But vdW-DF-cx puts europium's filled 4f states too high, which often closes a gap, and makes what is said of the two spins unreliable. The electrons here nearly fill whole bands, so the real crystal may well be a semiconductor."], "on_the_method": {"caveats": ["The density of states at the Fermi level, averaged over about 0.1 eV, is 0.71 per eV per atom. Its spin polarisation is 82%, in favour of the majority spin. But vdW-DF-cx puts europium's filled 4f states too high, which often closes a gap, and makes what is said of the two spins unreliable."]}}, "run_times": {"this_calculation": ["VASP, vdW-DF-cx single point, 8 runs (spin-polarised): from 14 s (2 atoms, 5×5×5 k-mesh, light settings) to 3.5 min (8 atoms, 1,024 k-points) on 16 vCPUs, summing to 8.8 min.", "The learned potential PET-OMat, finite-difference Hessian to precondition DFT's relaxation, 5 runs: from 8 s to 11 s (both of those: 2 atoms) on 4 vCPUs (AMD EPYC), summing to 46 s.", "VASP, vdW-DF-cx relaxation, 6 runs (spin-polarised, 3 steps): from 95 s (2 atoms, 11×11×11 k-mesh) to 5.6 min (4 atoms, 1,694 k-points) on 16 vCPUs (AMD EPYC), summing to 18 min.", "VASP, vdW-DF-cx single point with band energies (2 atoms, 16×16×16 k-mesh, bands at 132 k-points, spin-polarised): 64 s on 16 vCPUs (AMD EPYC).", "Together these used 7.4 vCPU-hours."]}}